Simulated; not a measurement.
{"material": "amorphous SiO₂/largely crystalline HfO₂ with an oxide layer of 50% P and 50% Zr", "family": "dipole layers between amorphous silica and largely crystalline hafnia", "design": {"dopant": "Zr", "codopant": "P", "share": 50}, "added_cations_1e14_per_cm2": {"P": 3.63, "Zr": 3.63}, "method": "Learned potentials made this structure. NEP89 quenched the two films, and PET-MAD relaxed them, and then, with every mass set to 25 u, melted the middle of the stack at 5000 K, held it at 3200 K for 4.5 ps, cooled it to 1400 K in 9 ps and then to 100 K, and relaxed it. r²SCAN at 500 eV (PAW, Γ point, dipole correction) then relaxed it for up to 12 steps, towards 0.12 eV/Å. Atoms tagged 0 stayed where the potentials put them, and those tagged 2 moved as one body. The undoped stacks' and crystalline oxides' values were calculated beforehand in the DFT code, with the same PAW files. A threshold shift is the vacuum step of a blank, which is the same stack with a layer of HfO₂, less this stack's. In trials with P alone, no chain of bonds joined the silica to the hafnia in 3 of 16 cells. The shift of such a cell is that of two separate faces with the oxide between them, and not of a bonded gate stack.", "check_against_measurements": "This method missed its check: for six elements, differences between mean shifts were 0.32 V off, where 0.25 was allowed and predicting no change gives 0.44. That supports a large change's direction, and not its size. The other quantities are unchecked. No measured shift was compared for P. No measured shift was compared for Zr.", "limits": "There is no silicon channel, gate metal or fixed charge, and the layer was put at the interface by hand. The potentials have no explicit long-range electrostatics. PET-MAD's energies favour large dipoles more than r²SCAN's do, so it probably exaggerates differences between layers. The slab's free faces can set its gap. The melt's height is fixed by an assumed volume for each oxide, which the added thickness mostly repeats.", "note": "This is one small glass. Its step scatters from glass to glass by 0.6 to 1.2 V, depending on the layer, so only the mean of many is a prediction. A state's shares are as the DFT code divides it among the atoms, and another division would give other shares.", "zero_of_the_shifts": "The blank only adds HfO₂ to HfO₂, which should shift nothing, yet its vacuum step lies 0.26 ± 0.05 V from that of the stack with no layer, for an unknown cause. So the zero of these shifts is unsure by about that much, and those from the blank were mostly more negative than the measured ones.", "threshold_shift_of_all_cells_V": {"mean": -0.347, "standard_error": 0.082, "cells": 127, "mean_from_the_stack_with_no_layer": -0.082}, "r2SCAN": {"vacuum_step_hafnia_less_silica_eV": 0.101, "slab_gap_eV": 4.096, "highest_filled_state_shares": {"O": 0.96, "Si": 0.0, "Hf": 0.04, "P": 0.0, "Zr": 0.0}, "lowest_empty_state_shares": {"O": 0.67, "Si": 0.28, "Hf": 0.0, "P": 0.0, "Zr": 0.05}, "threshold_shift_V": -1.529, "largest_force_left_eV_per_angstrom": 0.085, "dopants": {"P": {"effective_coordination_number": 3.96, "oxygen_bond_angstrom": 1.536, "share_of_its_oxygens_on_Si": 0.19, "share_of_its_oxygens_on_Hf": 0.31}, "Zr": {"effective_coordination_number": 5.3, "oxygen_bond_angstrom": 2.061, "share_of_its_oxygens_on_Si": 0.3, "share_of_its_oxygens_on_Hf": 0.3}}, "Si_O_Si_bridges": 42, "oxygens_on_one_Si": 11, "O_O_bonds": 0}, "structure_from_the_learned_potentials": {"cell_angstrom": [10.5, 10.5, 30.0], "elements": "O Si Si Si O O O Si O O O Si Si O Si O Si Si Si O Si O O Si O O O Si Si O O O O O Si O O Si O O Si O O O O Si O O Si O O O O Si O Si O O O Si Si O O Si O O O O O O O O O O O O O O O Hf O O O Hf O O O Hf O O Hf O Hf O O O O Hf O O O Hf O O Hf O O Hf Hf Hf O O O Hf O Hf O O O O O Hf Hf Hf Hf O O O Hf Hf O O Hf O O O Hf Hf Hf O Hf O O O O P O O P Zr O Zr O O O O P O O P O O O O O Zr Zr O O O", "tags": "00111100000110111001000110100110001110100111110011010100111110001101111012212111111212121221211121122221122121122121221212122111122212221121222111111111111111111111111111", "positions_angstrom": [[3.377, 3.662, 6.017], [4.443, 4.417, 7.001], [7.267, 6.704, 9.097], [5.755, 1.476, 14.816], [7.726, 6.447, 13.255], [0.328, 7.84, 15.491], [4.053, 10.207, 8.465], [3.452, 9.07, 7.462], [10.32, 10.194, 5.83], [0.429, 7.787, 7.114], [9.6, 4.135, 7.328], [4.72, 9.737, 12.813], [4.895, 0.311, 9.764], [0.727, 4.237, 5.373], [5.028, 3.97, 12.942], [4.556, 1.87, 9.826], [2.008, 0.164, 13.715], [1.226, 7.245, 8.462], [0.24, 4.218, 8.447], [1.536, 10.315, 17.494], [5.361, 7.169, 6.945], [0.87, 9.965, 8.285], [9.397, 2.346, 5.34], [9.484, 8.414, 10.095], [0.721, 1.126, 10.183], [4.699, 8.564, 6.558], [8.35, 2.056, 10.685], [9.644, 3.925, 5.741], [10.428, 0.563, 8.96], [3.238, 9.636, 13.456], [9.175, 10.187, 9.732], [4.219, 6.012, 6.878], [7.773, 5.666, 7.972], [6.551, 6.678, 5.953], [1.384, 2.064, 11.324], [4.38, 3.972, 11.427], [10.104, 3.663, 9.748], [0.819, 9.331, 6.785], [5.003, 2.608, 13.84], [2.749, 7.837, 8.3], [1.814, 3.294, 6.22], [8.405, 7.849, 9.067], [6.293, 4.458, 15.624], [5.596, 0.16, 13.843], [6.559, 4.262, 12.545], [4.759, 4.966, 15.56], [6.019, 4.172, 6.608], [0.948, 5.666, 8.558], [7.803, 0.537, 10.53], [6.546, 0.294, 9.54], [9.992, 1.498, 7.707], [9.084, 8.141, 11.58], [1.41, 1.772, 5.809], [3.858, 3.296, 10.027], [2.364, 9.515, 6.334], [7.235, 5.285, 6.463], [5.583, 8.375, 12.767], [2.301, 3.08, 10.462], [0.478, 7.92, 9.77], [9.406, 3.244, 11.12], [7.518, 5.414, 12.014], [4.112, 3.984, 8.525], [5.928, 7.349, 8.473], [10.37, 1.303, 6.126], [7.048, 6.157, 10.614], [0.124, 2.767, 12.053], [1.483, 3.366, 7.818], [7.609, 10.32, 11.908], [4.567, 10.194, 11.223], [8.867, 4.62, 11.688], [4.48, 5.172, 13.933], [8.346, 4.826, 5.346], [0.646, 9.654, 13.696], [3.363, 5.377, 22.843], [10.362, 0.126, 22.84], [8.585, 1.458, 21.002], [6.861, 7.904, 22.653], [3.556, 1.399, 18.96], [3.56, 3.847, 15.855], [3.241, 7.904, 20.478], [5.204, 7.114, 20.906], [1.655, 1.485, 20.906], [1.944, 0.971, 15.067], [10.363, 3.903, 24.229], [1.85, 7.883, 18.659], [8.611, 2.609, 24.6], [7.397, 1.79, 14.74], [1.612, 1.24, 23.122], [5.313, 1.232, 16.348], [5.111, 7.862, 24.608], [3.363, 3.902, 24.225], [6.72, 7.178, 18.574], [5.114, 1.239, 23.123], [8.609, 3.92, 20.642], [1.422, 6.701, 21.04], [6.896, 1.611, 18.868], [3.361, 2.65, 22.639], [8.523, 0.235, 19.454], [5.163, 1.611, 21.039], [1.616, 5.049, 24.659], [3.362, 0.124, 22.837], [8.612, 6.495, 23.14], [1.611, 2.609, 24.593], [6.852, 4.466, 18.904], [1.396, 5.699, 19.197], [8.612, 10.306, 24.656], [10.363, 5.379, 22.847], [6.966, 8.111, 20.589], [10.361, 9.159, 24.235], [2.038, 0.051, 19.436], [8.74, 5.554, 17.099], [5.112, 2.608, 24.595], [10.355, 2.654, 22.642], [8.64, 5.394, 19.133], [5.113, 5.048, 24.658], [10.402, 8.195, 20.63], [10.353, 7.906, 22.654], [8.61, 7.863, 24.615], [10.354, 9.659, 19.201], [6.861, 2.652, 22.64], [5.851, 9.202, 17.246], [8.612, 1.242, 23.125], [6.783, 2.934, 20.46], [5.114, 6.491, 23.136], [6.864, 3.901, 24.228], [8.663, 9.261, 20.918], [6.57, 9.815, 19.659], [3.864, 9.504, 19.447], [5.298, 0.408, 18.346], [3.362, 9.157, 24.232], [6.864, 5.377, 22.845], [1.613, 10.304, 24.654], [10.418, 2.866, 20.372], [5.111, 10.304, 24.654], [1.61, 7.863, 24.607], [8.614, 5.05, 24.66], [5.119, 5.501, 18.792], [3.502, 2.813, 20.464], [6.862, 9.157, 24.234], [5.045, 4.13, 20.516], [1.612, 6.492, 23.137], [6.863, 0.124, 22.84], [3.36, 7.902, 22.651], [8.496, 6.696, 20.87], [1.674, 9.233, 20.963], [10.248, 9.094, 14.83], [4.681, 5.958, 16.832], [10.179, 1.567, 18.87], [8.772, 2.432, 15.119], [0.508, 1.388, 16.486], [2.098, 1.133, 12.4], [0.358, 8.538, 17.551], [8.333, 8.906, 17.754], [8.841, 8.878, 14.317], [9.055, 2.341, 16.627], [9.962, 1.68, 14.537], [2.764, 3.903, 17.176], [1.814, 2.737, 17.24], [3.391, 6.148, 19.494], [7.008, 8.22, 17.344], [7.116, 7.445, 16.035], [8.776, 3.887, 14.619], [10.135, 6.961, 18.93], [1.788, 3.982, 20.367], [3.803, 3.849, 18.33], [7.563, 8.537, 12.86], [7.903, 5.555, 15.426], [10.072, 10.035, 16.034], [10.343, 4.38, 18.968], [1.963, 5.193, 17.28]]}, "structure_after_r2SCAN": {"cell_angstrom": [10.5, 10.5, 30.0], "elements": "O Si Si Si O O O Si O O O Si Si O Si O Si Si Si O Si O O Si O O O Si Si O O O O O Si O O Si O O Si O O O O Si O O Si O O O O Si O Si O O O Si Si O O Si O O O O O O O O O O O O O O O Hf O O O Hf O O O Hf O O Hf O Hf O O O O Hf O O O Hf O O Hf O O Hf Hf Hf O O O Hf O Hf O O O O O Hf Hf Hf Hf O O O Hf Hf O O Hf O O O Hf Hf Hf O Hf O O O O P O O P Zr O Zr O O O O P O O P O O O O O Zr Zr O O O", "tags": "00111100000110111001000110100110001110100111110011010100111110001101111012212111111212121221211121122221122121122121221212122111122212221121222111111111111111111111111111", "positions_angstrom": [[3.377, 3.662, 6.017], [4.443, 4.417, 7.001], [7.291, 6.743, 9.064], [5.806, 1.542, 14.611], [7.755, 6.459, 13.154], [0.22, 7.96, 15.166], [4.053, 10.207, 8.465], [3.452, 9.07, 7.462], [10.32, 10.194, 5.83], [0.429, 7.787, 7.114], [9.6, 4.135, 7.328], [4.72, 9.726, 12.739], [4.9, 0.336, 9.731], [0.727, 4.237, 5.373], [5.106, 4.029, 12.788], [4.487, 1.872, 9.85], [2.066, 0.261, 13.578], [1.226, 7.245, 8.462], [0.24, 4.218, 8.447], [1.675, 10.448, 17.197], [5.361, 7.169, 6.945], [0.87, 9.965, 8.285], [9.397, 2.346, 5.34], [9.478, 8.426, 10.096], [0.742, 1.131, 10.161], [4.699, 8.564, 6.558], [8.347, 2.052, 10.738], [9.644, 3.925, 5.741], [10.428, 0.563, 8.96], [3.24, 9.661, 13.376], [9.17, 10.207, 9.717], [4.219, 6.012, 6.878], [7.773, 5.666, 7.972], [6.551, 6.678, 5.953], [1.41, 2.114, 11.26], [4.39, 4.073, 11.32], [10.085, 3.572, 9.689], [0.819, 9.331, 6.785], [5.04, 2.647, 13.627], [2.749, 7.837, 8.3], [1.814, 3.294, 6.22], [8.424, 7.889, 9.018], [6.367, 4.474, 15.468], [5.627, 0.18, 13.704], [6.643, 4.227, 12.342], [4.876, 5.085, 15.357], [6.019, 4.172, 6.608], [0.948, 5.666, 8.558], [7.779, 0.555, 10.48], [6.54, 0.404, 9.444], [9.992, 1.498, 7.707], [9.055, 8.138, 11.565], [1.41, 1.772, 5.809], [3.838, 3.322, 10.0], [2.364, 9.515, 6.334], [7.235, 5.285, 6.463], [5.528, 8.333, 12.728], [2.271, 3.171, 10.397], [0.468, 7.924, 9.76], [9.421, 3.248, 11.104], [7.583, 5.432, 11.913], [4.112, 3.984, 8.525], [5.928, 7.349, 8.473], [10.37, 1.303, 6.126], [7.068, 6.212, 10.568], [0.159, 2.796, 12.013], [1.483, 3.366, 7.818], [7.492, 10.236, 11.771], [4.599, 10.144, 11.145], [8.954, 4.696, 11.563], [4.656, 5.294, 13.728], [8.346, 4.826, 5.346], [0.665, 9.824, 13.479], [3.452, 5.575, 22.5], [10.451, 0.324, 22.497], [8.709, 1.629, 20.628], [6.951, 8.102, 22.31], [3.616, 1.586, 18.659], [3.643, 3.996, 15.584], [3.322, 8.083, 20.138], [5.306, 7.263, 20.525], [1.727, 1.679, 20.599], [2.014, 1.13, 14.88], [10.452, 4.101, 23.886], [2.005, 8.012, 18.309], [8.7, 2.807, 24.257], [7.443, 1.841, 14.488], [1.702, 1.437, 22.779], [5.354, 1.368, 16.133], [5.201, 8.059, 24.265], [3.452, 4.099, 23.882], [6.833, 7.338, 18.243], [5.204, 1.436, 22.78], [8.708, 4.091, 20.345], [1.501, 6.89, 20.699], [6.994, 1.76, 18.542], [3.45, 2.848, 22.296], [8.604, 0.388, 19.09], [5.261, 1.772, 20.679], [1.706, 5.247, 24.316], [3.452, 0.321, 22.494], [8.702, 6.693, 22.797], [1.701, 2.807, 24.25], [6.955, 4.634, 18.607], [1.49, 5.854, 18.895], [8.702, 10.504, 24.313], [10.453, 5.577, 22.504], [7.063, 8.286, 20.26], [10.451, 9.356, 23.892], [2.098, 0.258, 19.13], [8.882, 5.692, 16.837], [5.202, 2.806, 24.252], [10.444, 2.852, 22.298], [8.741, 5.552, 18.861], [5.202, 5.246, 24.315], [10.476, 8.373, 20.298], [10.443, 8.103, 22.311], [8.699, 8.06, 24.272], [10.436, 9.789, 18.837], [6.95, 2.85, 22.297], [5.898, 9.335, 16.923], [8.701, 1.44, 22.782], [6.887, 3.091, 20.12], [5.204, 6.688, 22.793], [6.953, 4.099, 23.885], [8.745, 9.449, 20.564], [6.654, 9.972, 19.337], [3.945, 9.688, 19.133], [5.349, 0.552, 18.09], [3.452, 9.355, 23.889], [6.954, 5.575, 22.502], [1.703, 10.502, 24.31], [10.52, 3.028, 20.063], [5.201, 10.502, 24.311], [1.699, 8.06, 24.264], [8.704, 5.248, 24.317], [5.225, 5.695, 18.564], [3.595, 3.004, 20.146], [6.952, 9.354, 23.891], [5.15, 4.302, 20.218], [1.702, 6.689, 22.794], [6.953, 0.322, 22.497], [3.45, 8.1, 22.308], [8.6, 6.887, 20.544], [1.751, 9.408, 20.609], [10.232, 9.292, 14.598], [4.806, 6.124, 16.577], [10.378, 1.702, 18.533], [8.795, 2.5, 14.917], [0.572, 1.542, 16.307], [2.239, 1.203, 12.254], [0.505, 8.654, 17.235], [8.384, 9.095, 17.41], [8.801, 9.275, 14.123], [9.042, 2.433, 16.425], [9.995, 1.759, 14.355], [2.843, 4.082, 16.898], [1.878, 2.931, 16.973], [3.47, 6.293, 19.21], [7.078, 8.386, 17.012], [7.208, 7.591, 15.697], [8.804, 3.942, 14.374], [10.245, 7.123, 18.605], [1.875, 4.158, 20.07], [3.884, 4.029, 18.048], [7.496, 8.54, 12.858], [7.96, 5.607, 15.239], [10.192, 10.183, 15.843], [10.438, 4.531, 18.668], [2.056, 5.382, 16.963]]}, "run_times": ["melt and quench of 2 cells with the learned potential PET-MAD, 64 runs (170 atoms): 2,089 to 5,265 s each on 4 vCPUs (AMD EPYC, Intel Xeon).", "r²SCAN relaxation, 128 runs (170 atoms): 126 to 1,198 s each on 16 vCPUs (AMD EPYC, Intel Xeon).", "HSE06 single point, 4 runs (170 atoms): 763 to 935 s each on 16 vCPUs (Intel Xeon)."]}